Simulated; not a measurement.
{"formula": "TiNbSe4", "space_group": "P2/m", "property": "optical response and colour of a metal", "method": {"name": "r²SCAN+rVV10", "program": "dft", "known_error": "In our tests on 21 metals, its reflectance near 633 nm missed the measured one by 4 percentage points in the median, but by 19 to 28 in copper, TiN and AuAl₂, and in an earlier test by 38 in VN."}, "notes": ["The spectrum is that of independent particles, without local fields or spin–orbit coupling. The free electrons' damping isn't calculated, but taken as 0.1 eV. The transitions between bands are smeared by 0.1 eV, and their lifetimes, which would smooth peaks and dips, are left out.", "A reflectance is a flat surface's at normal incidence, and the colour is that of its mirror reflection in daylight. They and ε are means over polarisations. The film is free-standing and has that mean ε, and the sunlight is AM1.5G. The sphere is far smaller than the wavelength, and a value for a range is a mean over photon energy. The dip is the lowest clear local minimum from 390 to 750 nm, and its place is only rough.", "Local fields would change ε most for light polarised perpendicular to its layers.", "The lowest plasmon is taken as the first energy at which ε₁ rises through zero with an ε₂ under 2, or under 5 if that zero is sharp. The strongest peak of energy loss can lie far higher. Over 8 eV ε₁ often grazes zero, so the plasmon can be many eV wide, and another zero could have counted. Its energy hasn't been tested against measurement."], "values": {"unscreened_plasma_energy_of_free_electrons_eV": 3.36, "least_unscreened_plasma_energy_over_polarisations_eV": 1.21, "polarisation_of_plasmon_and_onset": "in the direction in which the crystal conducts best", "lowest_plasmon_eV": 20.26, "interband_onset_eV": null, "reflectance_percent": {"450 nm": 26, "550 nm": 31, "633 nm": 43, "650 nm": 44}, "permittivity_at_633_nm": {"ε1": 0.9, "ε2": 7.4}, "dip_in_reflectance": {"wavelength_nm": 490, "reflectance_percent": 23}, "interband_ε2": {"0.5 eV": 20, "0.75 eV": 13, "1 eV": 14, "1.25 eV": 14, "1.5 eV": 14, "2 eV": 6.9, "3 eV": 6.7, "5 eV": 11}, "colour_CIELAB": {"L*": 63, "a*": 12, "b*": 9, "C*": 15}, "sunlight_absorbed_by_an_opaque_piece_percent": 58, "daylight_through_a_10_nm_film_percent": 59, "width_of_hyperbolic_range_eV": 0.31, "absorption_of_a_small_sphere_in_water_um2_per_um3": {"400 to 700 nm": 17, "700 to 1350 nm": 7.2}, "mean_interband_ε2_from_800_to_2500_nm": 14}, "structure": {"cell": {"a": 6.098, "b": 3.511, "c": 6.181, "beta": 89.85}, "sites": [["Ti", "1a", 0, 0, 0], ["Nb", "1e", 0.5, 0.5, 0], ["Se", "2m", 0.3291, 0, 0.7405], ["Se", "2n", 0.1622, 0.5, 0.2535]], "relaxed_in": "r²SCAN+rVV10", "starting_structure": "a calculated one from the Alexandria database"}, "ground_state": {"method": "r²SCAN+rVV10", "program": "dft", "energy_above_hull_meV_per_atom": 28, "magnetic_order": "none"}, "notes_on_the_results": {"notes": ["The free electrons' plasma energy is 3.36 eV (4.2 along b, 3.9 along a and 1.2 along c). The plasmon is given for light polarised in the direction in which the crystal conducts best. That polarisation's ε₁ first rises through zero at 2.27 eV, but with an ε₂ of 5.3 that is too damped to count as a plasmon. The lowest zero that is sharp, or has little loss, is the plasmon at 20.26 eV.", "Up to 8 eV, the mean ε₂ of the transitions between bands has a local peak of 11 at 5.0 eV. For light polarised in the direction in which the crystal conducts best, the ε₂ of the transitions between bands is already over 1 at 0.3 eV, the lowest energy that is looked at, so no onset is given. A clear window, in which it stays under 1 just above the plasmon, is looked for only where the plasmon lies under 5 eV.", "At 633 nm, by axis, ε is −3.5 + 7.4i along a, −2.8 + 10i along b and 9.0 + 4.8i along c. Depending on the polarisation, the reflectance runs from 29 to 50%, a contrast of 21 points.", "Between 0.5 and 5 eV, a small sphere of it in water absorbs with its most prominent peak at 2.20 eV, where its cross-section for each volume is 25 μm² per μm³ and ε is −0.63 + 5.4i for the polarisation that absorbs most. By 5 eV that cross-section has risen further, to 40. The sphere's plasmon needs ε₁ near −3.5 and a small ε₂.", "From 0.36 eV to 0.67 eV the crystal is hyperbolic: ε₁ is negative for one polarisation and positive for another, and in both larger in size than ε₂. The loss matters least at 0.39 eV, where ε is −77 + 51i along b and 6.6 + 4.0i along c. Its lower end is set by the positive ε₁, and just beyond it ε is 4.4 + 4.5i along c. Its upper end is set by the negative ε₁, and just beyond it ε is −22 + 22i along b."]}, "run_times": {"this_property": ["r²SCAN+rVV10 single point with independent-particle optics (6 atoms, 450 k-points, 225-point k-mesh for the optics, 94 bands, k·p interpolation between the k-points): 44 s on 4 vCPUs (AMD EPYC)."]}}